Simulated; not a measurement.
{"property": "energy of a planar fault in a random alloy", "host": "ZnSe", "host_structure": "zinc-blende", "alloy": "ZnSe(1−x)S(x) at x = 0.5", "fault": "intrinsic stacking fault on (1 1 1)", "series": ["The intrinsic stacking fault on (1 1 1) in zinc-blende ZnSe(1−x)S(x)"], "definition": "The energy is the excess over the same cell before it slips, for each unit of area. It's the mean over six planes, each slipped in turn in its three directions, with no atoms changing places, and so with no segregation. The alloy is taken as random, in the host's structure, and needn't be stable so.", "method": "r²SCAN, with plane waves and PAW, in a leaning periodic cell of 144 atoms with no vacuum, and one fault in its 19 Å. The cell is a special quasirandom one of our own making, with as many guests in each plane, annealed so that their pairs, and the changes in those on slipping, are near a random alloy's. Its volume and atoms were relaxed. After each slip the atoms and the cell's height relaxed again. The plane waves faded out smoothly about a cutoff of 450 eV, with Gaussian smearing of 0.02 eV, and energies are taken to zero width. It was relaxed on 2×2×1 k-points, and its energy is on 3×3×1. The DFT code's search for lower electronic states ran on each final structure, and included magnetic ones. HSE06 and PBEsol repeated every slip as single points on r²SCAN's structures, at 300 and 300 eV. The structures were scaled by 0.994 for PBEsol, which brings the pure host to that functional's own volume. HSE06 took the coarser mesh, and its energies add r²SCAN's change from that to the finer one. There is no spin–orbit coupling, and no vibration or temperature. r²SCAN took 3 such cells, from different seeds, and the energy is their mean. The other methods took the first alone, and add r²SCAN's change from that to the mean. The details below are the first's.", "known_errors": "The changes from the pure host missed their check against six measured alloys, of Cu, Ag, Ni and Ge. All fell, as measured, but five fell too far, and the median error was 91% (19 mJ/m²). In Cu that can take the energy below zero, where the measured ones stay positive. The one semiconductor was GeSi, whose measured change is within its own error. Real alloys needn't be random. Denser k-meshes moved three metallic alloys' energies by about 2 mJ/m² or less, which is up to a third of a small one. Six pure metals in this short cell were within 3 mJ/m² of their own records, which is 16% for Ag. Dilute cells from different seeds can be alike, and then understate the error.", "fault_energy_mJ_per_m2": {"r2SCAN": 15.1, "HSE06": 9.0, "PBEsol": 15.2}, "agreement": "The methods agree on the sign. They span 6.2, or 47% of their mean size.", "by_cell_r2SCAN_mJ_per_m2": [15.2, 15.0, 15.1], "by_slip_mJ_per_m2": {"r2SCAN": [14.1, 14.3, 16.4, 13.2, 16.8, 16.0, 14.3, 15.0, 15.0, 15.4, 16.7, 15.4, 17.4, 14.4, 12.8, 15.1, 13.7, 16.8], "HSE06": [8.0, 8.2, 10.3, 7.0, 10.5, 9.8, 8.2, 8.9, 8.8, 9.3, 10.6, 9.3, 11.3, 8.4, 6.8, 9.1, 7.7, 10.8], "PBEsol": [14.1, 14.4, 16.6, 13.2, 17.0, 16.0, 14.3, 15.1, 15.1, 15.4, 16.9, 15.4, 17.5, 14.5, 12.8, 15.2, 13.8, 17.0]}, "standard_deviation_of_single_slips_r2SCAN_mJ_per_m2": 1.3, "at_the_fault_r2SCAN": {"on_the_coarser_mesh_mJ_per_m2": 15.1, "expansion_along_the_normal_ang": 0.02, "bonds_across_a_plane": {"Se–Zn": {"count": 18.0, "mean_ang": 2.443}, "S–Zn": {"count": 18.0, "mean_ang": 2.349}}}, "before_the_slip_r2SCAN": {"a_ang": 5.527, "a_over_the_host's": 0.9753, "bonds_in_the_cell": {"Se–Zn": {"count": 144.0, "mean_ang": 2.441}, "S–Zn": {"count": 144.0, "mean_ang": 2.348}}, "mean_bader_charges_e": {"Zn": 0.9, "Se": -0.84, "S": -0.97}, "cell_ang": [[11.724, -6.769, 0.0], [0.0, 13.537, 0.0], [0.0, 0.0, 19.145]], "atoms_ang": ["Zn 1.871 1.134 0.351", "Zn 3.806 4.450 0.442", "Zn 5.917 1.091 0.431", "Zn 7.783 4.620 0.425", "Zn 9.697 1.107 0.386", "Zn -0.007 11.364 0.445", "Zn 1.947 7.907 0.423", "Zn 4.018 -2.307 0.443", "Zn 5.959 7.950 0.443", "Zn 7.869 -2.266 0.320", "Zn 9.778 -5.634 0.323", "Zn -0.017 4.402 0.348", "Se 1.959 1.107 2.789", "S 3.921 4.507 2.786", "S 5.858 1.145 2.765", "S 7.788 4.540 2.762", "Se 9.752 1.161 2.824", "S 0.003 11.279 2.792", "Se 1.991 7.913 2.851", "S 3.929 -2.272 2.788", "S 5.869 7.904 2.797", "Se 7.796 -2.253 2.773", "Se 9.750 -5.664 2.768", "Se 0.018 4.482 2.804", "Zn 3.972 2.286 3.531", "Zn 5.857 5.654 3.491", "Zn 7.728 2.323 3.526", "Zn 9.766 5.564 3.533", "Zn 0.014 9.096 3.649", "Zn 1.968 -1.213 3.548", "Zn 3.995 9.069 3.616", "Zn 5.791 -1.066 3.535", "Zn 7.759 -4.546 3.635", "Zn 9.771 -1.131 3.674", "Zn -0.015 2.216 3.699", "Zn 2.025 5.598 3.639", "Se 3.897 2.268 5.980", "Se 5.846 5.663 5.942", "Se 7.837 2.263 5.965", "Se 9.797 5.666 5.972", "S 0.048 8.993 5.997", "Se 1.948 -1.149 6.006", "S 3.891 9.021 5.964", "Se 5.854 -1.152 5.970", "S 7.820 -4.485 5.977", "S 9.808 -1.164 6.013", "S -0.039 2.277 6.029", "S 1.922 5.650 5.977", "Zn 0.015 0.085 6.864", "Zn 1.881 3.430 6.721", "Zn 3.909 0.000 6.893", "Zn 5.872 3.394 6.865", "Zn 7.886 -0.051 6.735", "Zn 9.874 3.357 6.747", "Zn -0.004 6.761 6.748", "Zn 1.963 10.088 6.821", "Zn 3.834 6.802 6.704", "Zn 5.840 -3.477 6.729", "Zn 7.812 6.853 6.756", "Zn 9.750 -3.391 6.786", "S 0.025 0.027 9.220", "Se 1.934 3.357 9.156", "S 3.881 0.009 9.238", "S 5.864 3.350 9.197", "Se 7.801 -0.009 9.172", "Se 9.827 3.391 9.174", "S -0.001 6.762 9.108", "S 1.939 10.180 9.172", "Se 3.890 6.781 9.147", "Se 5.822 -3.380 9.166", "Se 7.851 6.789 9.198", "S 9.787 -3.412 9.142", "Zn 1.949 1.076 10.036", "Zn 3.951 4.476 9.925", "Zn 5.794 1.143 10.017", "Zn 7.780 4.462 9.949", "Zn 9.832 1.084 9.932", "Zn 0.068 11.351 9.996", "Zn 1.874 7.941 9.897", "Zn 3.832 -2.217 9.991", "Zn 5.862 7.901 10.056", "Zn 7.879 -2.324 9.928", "Zn 9.858 -5.602 10.036", "Zn -0.061 4.551 9.895", "S 1.949 1.092 12.392", "Se 3.933 4.476 12.358", "S 5.807 1.118 12.371", "Se 7.842 4.513 12.386", "Se 9.752 1.146 12.366", "S 0.032 11.358 12.352", "Se 1.965 7.953 12.328", "S 3.867 -2.219 12.341", "S 5.893 7.927 12.391", "Se 7.787 -2.312 12.361", "S 9.801 -5.646 12.395", "Se -0.017 4.460 12.339", "Zn 3.875 2.173 13.195", "Zn 5.871 5.723 13.146", "Zn 7.712 2.209 13.208", "Zn 9.846 5.682 13.179", "Zn -0.006 9.151 13.119", "Zn 1.956 -1.123 13.170", "Zn 3.992 9.101 13.097", "Zn 5.789 -1.110 13.091", "Zn 7.851 -4.602 13.221", "Zn 9.753 -1.141 13.180", "Zn 0.018 2.165 13.211", "Zn 1.950 5.650 13.125", "S 3.873 2.218 15.542", "Se 5.908 5.631 15.573", "S 7.776 2.259 15.555", "S 9.785 5.682 15.541", "Se -0.028 9.099 15.545", "S 1.922 -1.079 15.521", "Se 3.943 9.066 15.542", "Se 5.854 -1.127 15.542", "S 7.865 -4.551 15.578", "Se 9.739 -1.157 15.601", "S 0.009 2.195 15.568", "Se 1.959 5.592 15.558", "Zn -0.007 -0.025 16.353", "Zn 1.942 3.281 16.366", "Zn 3.840 0.006 16.309", "Zn 5.815 3.298 16.303", "Zn 7.793 0.082 16.410", "Zn 9.662 3.465 16.290", "Zn 0.001 6.793 16.338", "Zn 1.966 10.271 16.325", "Zn 3.920 6.774 16.371", "Zn 5.970 -3.422 16.407", "Zn 7.894 6.792 16.395", "Zn 9.804 -3.483 16.359", "S -0.028 0.011 18.709", "S 1.922 3.340 18.720", "Se 3.902 -0.014 18.748", "Se 5.838 3.378 18.750", "S 7.805 -0.022 18.751", "Se 9.736 3.427 18.738", "Se -0.020 6.734 18.763", "Se 1.972 10.200 18.761", "Se 3.949 6.768 18.801", "S 5.934 -3.393 18.758", "S 7.838 6.813 18.747", "S 9.773 -3.424 18.704"]}, "run_times": ["r²SCAN relaxation of the perfect crystal, in the DFT code (2 atoms): 9 s on 8 vCPUs (AMD EPYC).", "r²SCAN relaxation and single point of the perfect alloy, in the DFT code, 3 runs (144 atoms): 943 to 1,461 s each on 16 vCPUs (AMD EPYC 9755).", "r²SCAN relaxation and single point of the alloy, slipped on one plane, in the DFT code, 54 runs (144 atoms): 367 to 1,638 s each on 16 vCPUs (AMD EPYC, AMD EPYC 9755, Intel Xeon).", "HSE06 single points on r²SCAN's structures, in the DFT code (144 atoms): 225 s on one H100.", "PBEsol search for the perfect crystal's volume, in the DFT code (2 atoms): 4 s on 8 vCPUs (AMD EPYC).", "PBEsol single points on r²SCAN's structures, in the DFT code, 19 runs (144 atoms): 193 to 812 s each on 16 vCPUs (AMD EPYC, AMD EPYC 9755, Intel Xeon)."]}